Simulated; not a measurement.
{"material": "amorphous Zr₀.₉Al₀.₁O₁.₉₅ on monolayer WSe₂", "family": "amorphous insulators on monolayer channels", "design": {"channel": "WSe2", "host": "Zr", "guest": "Al", "share": 0.1, "nitrogen": 0}, "what": "one periodic stack of amorphous Zr₀.₉Al₀.₁O₁.₉₅ and monolayer WSe₂, with two interfaces", "formula": "Al4W12Zr36H8O82Se24", "method": "A stack is periodic, with one perfect trigonal prismatic sheet of 12 formula units between the two faces of a film of the insulator. The film was melted and quenched alone by the learned potential PET-MAD, with every mass set to 25 u, and four hydrogens on each face, which extra anions balance (two H₂O in an oxide). Restraints kept it within 21 Å, the anions apart, and each hydrogen on an anion near its face. That potential, with D3's dispersion, laid the sheet on the film and set the stack's height. Then r²SCAN+rVV10 relaxed its atoms for up to about eight steps at Γ, and r²SCAN at one other k-point lined up the sheet and the film's middle by the potentials at their atoms. The insulator's edges are medians over 6 cells of the glass alone, which PET-MAD quenched and r²SCAN relaxed. They are from PBE0 with 1/ε∞ of exact exchange, in one snapshot of PET-MAD's zero-point and 300 K vibrations. The sheet is cut from the 2H crystal, as r²SCAN+rVV10 relaxes that. Its edges are the free sheet's in HSE06, each moved as spin–orbit coupling moves r²SCAN's. The code is our DFT code, but for the crystal, the spin–orbit shifts and the glass's ε∞, which are VASP's.", "check_against_measurements": {"summary": "This method failed its check, against 20 barriers for holes by photoemission on MoS₂ and WS₂ of one or more layers. A change of insulator was 1.31 eV off (root mean square), where 0.5 was allowed and predicting no change gives 1.28. The values were 1.0 eV off, and the worst, one each of TiO₂ and ZnO, 2.5 eV. Three changes of channel on silica were 0.95 eV off, against 0.57. Six conduction edges by internal photoemission were from 0.4 eV too low to 1.4 eV too high. These figures are from before hydrogen was tethered to the anions in the melt. The channel's gap, which the barrier for electrons subtracts, is unchecked, as are the density, the permittivity and the bonds.", "properties": {}}, "caveats": ["The barriers rest on the dipoles of the film's faces, which the potential and the assumed amount of hydrogen set, and the standard errors leave that out. The potential feels no long-range field, and nothing keeps a film unpolarised. So a stack's barriers are for the film's middle, between faces whose own can differ by 2 eV. An insulator that is grown on a sheet may meet it quite differently, and its screening of the sheet's gap isn't included.", "A stack has a gap if r²SCAN gives it over 0.3 eV at its one k-point. The others are averaged in, and the mean is unsound if they are the majority.", "By our own rule, a cell is partly crystallised if its cations' strongest Bragg peak is over half a perfect crystal's. Glassy ones have 0.15 to 0.4 of it, and some lie between.", "The hybrid's gaps of these glasses can miss those of real films by about 2 eV either way. Silica's is 9.9 eV against a measured 8.9 (Afanas'ev and Stesmans, 2000).", "The quick quench leaves defects in some films, such as molecules of water, or silicon with under four anions."], "this_stack": {"electron_barrier_ev": 1.478, "hole_barrier_ev": 2.405, "r2scan_gap_at_one_k_point_ev": 2.314}, "mean_of_all_stacks": {"electron_barrier_ev": 1.138, "hole_barrier_ev": 2.744, "percent_with_a_gap": 100.0}, "partly_crystallised": false, "strongest_bragg_peak_of_the_cations": 0.305, "closest_pair_across_without_hydrogen": {"atoms": "Se–O", "angstrom": 3.12}, "hydrogens_on_no_anion": 0, "oxygens_with_two_or_more_hydrogens": 0, "quench_ps": 13.8, "structure_from_learned_potential": {"lattice_angstrom": [[11.424, 0.0, 0.0], [-5.712, 9.894, 0.0], [0.0, 0.0, 26.78]], "sites_fractional": [["W", 0.1668, 0.6687, 0.0597], ["Se", 0.8329, 0.3351, 0.9983], ["Se", 0.8335, 0.3358, 0.1225], ["W", 0.3332, 0.0021, 0.06], ["Se", 0.9995, 0.6684, 0.9979], ["Se", 0.9994, 0.6688, 0.1213], ["W", 0.1659, 0.1684, 0.06], ["Se", 0.8328, 0.8356, 0.9981], ["Se", 0.8334, 0.8352, 0.1224], ["W", 0.3328, 0.5023, 0.0602], ["Se", 0.9993, 0.1683, 0.9981], ["Se", 0.0001, 0.1691, 0.1223], ["W", 0.4985, 0.8345, 0.0605], ["Se", 0.1665, 0.5018, 0.9977], ["Se", 0.1664, 0.5027, 0.122], ["W", 0.5001, 0.3353, 0.0603], ["Se", 0.1666, 0.0022, 0.9979], ["Se", 0.1662, 0.0018, 0.122], ["W", 0.6665, 0.6689, 0.0603], ["Se", 0.3333, 0.3353, 0.9984], ["Se", 0.3328, 0.3353, 0.122], ["W", 0.8339, 0.002, 0.0605], ["Se", 0.4998, 0.6691, 0.9985], ["Se", 0.4992, 0.6683, 0.1224], ["W", 0.6665, 0.1696, 0.0607], ["Se", 0.3333, 0.8355, 0.9979], ["Se", 0.3326, 0.8354, 0.1218], ["W", 0.8326, 0.5014, 0.0602], ["Se", 0.5005, 0.169, 0.9982], ["Se", 0.4992, 0.1686, 0.1224], ["W", 0.9996, 0.8359, 0.0599], ["Se", 0.6664, 0.5022, 0.9982], ["Se", 0.6662, 0.502, 0.1222], ["W", 0.9997, 0.3354, 0.0601], ["Se", 0.6656, 0.0013, 0.9997], ["Se", 0.6663, 0.002, 0.1224], ["O", 0.677, 0.1835, 0.6969], ["O", 0.9485, 0.462, 0.7519], ["O", 0.3742, 0.511, 0.6695], ["Zr", 0.4477, 0.4043, 0.5892], ["O", 0.9293, 0.8579, 0.6011], ["O", 0.3223, 0.5703, 0.409], ["O", 0.7986, 0.9585, 0.5518], ["O", 0.023, 0.8056, 0.5188], ["Zr", 0.6841, 0.5639, 0.4429], ["O", 0.3946, 0.9803, 0.6968], ["O", 0.8306, 0.5992, 0.5882], ["O", 0.214, 0.6111, 0.7261], ["Zr", 0.0349, 0.5693, 0.6854], ["O", 0.8097, 0.3509, 0.3906], ["O", 0.5203, 0.6502, 0.7448], ["Zr", 0.879, 0.9872, 0.635], ["Zr", 0.7823, 0.4378, 0.5441], ["O", 0.5927, 0.4863, 0.6422], ["O", 0.2454, 0.3075, 0.4729], ["O", 0.0236, 0.575, 0.5443], ["O", 0.9779, 0.2263, 0.7908], ["Al", 0.3972, 0.9238, 0.3799], ["Zr", 0.8908, 0.8098, 0.3729], ["Zr", 0.7705, 0.6693, 0.6499], ["O", 0.0773, 0.0028, 0.362], ["O", 0.4057, 0.7139, 0.511], ["Zr", 0.2901, 0.0784, 0.6702], ["Zr", 0.236, 0.6328, 0.5633], ["O", 0.2826, 0.7948, 0.427], ["O", 0.9038, 0.4915, 0.2911], ["Zr", 0.3961, 0.6835, 0.6927], ["O", 0.4556, 0.1132, 0.6152], ["O", 0.7247, 0.0498, 0.6242], ["O", 0.6617, 0.7455, 0.6125], ["Zr", 0.9083, 0.8901, 0.5131], ["O", 0.8363, 0.5439, 0.4788], ["O", 0.5891, 0.3249, 0.4343], ["Al", 0.6576, 0.2149, 0.4249], ["Zr", 0.5452, 0.0606, 0.7534], ["O", 0.794, 0.8419, 0.6923], ["Zr", 0.152, 0.2899, 0.6596], ["O", 0.7666, 0.5791, 0.3744], ["O", 0.9742, 0.7501, 0.3162], ["O", 0.1811, 0.4695, 0.5178], ["O", 0.1842, 0.7785, 0.2248], ["Zr", 0.4341, 0.9132, 0.4883], ["O", 0.6322, 0.7579, 0.8263], ["O", 0.2046, 0.9588, 0.6051], ["Zr", 0.599, 0.7657, 0.546], ["O", 0.9823, 0.4086, 0.8461], ["O", 0.8152, 0.935, 0.3429], ["O", 0.9218, 0.9351, 0.4383], ["O", 0.3465, 0.2786, 0.6599], ["O", 0.4677, 0.5563, 0.5471], ["O", 0.8888, 0.9516, 0.7814], ["Zr", 0.7015, 0.8628, 0.7556], ["O", 0.9925, 0.1831, 0.5997], ["Zr", 0.058, 0.1102, 0.7589], ["O", 0.6242, 0.9198, 0.4763], ["Zr", 0.8171, 0.2035, 0.8267], ["Zr", 0.7287, 0.3791, 0.731], ["Zr", 0.8503, 0.2498, 0.6521], ["O", 0.2452, 0.376, 0.5936], ["Zr", 0.1231, 0.2603, 0.5374], ["O", 0.9228, 0.1434, 0.6925], ["O", 0.0506, 0.243, 0.3981], ["O", 0.0519, 0.4057, 0.6576], ["O", 0.788, 0.1341, 0.894], ["O", 0.0933, 0.0818, 0.6698], ["Zr", 0.0592, 0.6823, 0.4758], ["O", 0.6958, 0.2594, 0.7931], ["O", 0.8024, 0.2832, 0.5798], ["Al", 0.2168, 0.6308, 0.3968], ["O", 0.4888, 0.4665, 0.4556], ["O", 0.0529, 0.524, 0.4268], ["O", 0.4262, 0.0635, 0.8069], ["Zr", 0.9173, 0.5412, 0.3636], ["Zr", 0.0443, 0.7561, 0.5929], ["O", 0.2727, 0.5352, 0.8208], ["Zr", 0.4158, 0.2538, 0.4726], ["O", 0.2276, 0.0726, 0.7413], ["O", 0.0778, 0.0761, 0.5085], ["Zr", 0.5196, 0.9783, 0.636], ["O", 0.2399, 0.7888, 0.527], ["O", 0.7176, 0.7175, 0.503], ["O", 0.4439, 0.4032, 0.7889], ["O", 0.506, 0.8608, 0.3671], ["O", 0.3004, 0.9317, 0.3316], ["Zr", 0.7544, 0.115, 0.5378], ["O", 0.1563, 0.6744, 0.6256], ["O", 0.5465, 0.9728, 0.5561], ["Zr", 0.6733, 0.911, 0.4014], ["Zr", 0.3559, 0.1881, 0.7938], ["O", 0.7002, 0.5419, 0.7243], ["O", 0.5074, 0.2681, 0.7301], ["Al", 0.3382, 0.0769, 0.5659], ["O", 0.8354, 0.4262, 0.6661], ["O", 0.9716, 0.7064, 0.6689], ["O", 0.4798, 0.5166, 0.8904], ["O", 0.1811, 0.3276, 0.7351], ["O", 0.1439, 0.6338, 0.34], ["O", 0.3243, 0.2221, 0.5522], ["O", 0.1839, 0.1642, 0.819], ["O", 0.7326, 0.2391, 0.4866], ["O", 0.2874, 0.1351, 0.4229], ["O", 0.6823, 0.0198, 0.7892], ["O", 0.4141, 0.7685, 0.6215], ["O", 0.9448, 0.2164, 0.4995], ["Zr", 0.4547, 0.5633, 0.8227], ["O", 0.3944, 0.0655, 0.5072], ["Zr", 0.1077, 0.4336, 0.7787], ["O", 0.5004, 0.0511, 0.4231], ["Zr", 0.931, 0.2909, 0.4316], ["O", 0.9992, 0.7363, 0.414], ["Zr", 0.3514, 0.52, 0.4743], ["Zr", 0.1515, 0.7793, 0.297], ["O", 0.554, 0.8875, 0.7094], ["O", 0.7622, 0.1197, 0.4069], ["O", 0.6951, 0.7376, 0.4061], ["O", 0.5875, 0.3836, 0.5418], ["Zr", 0.1075, 0.1183, 0.4289], ["Zr", 0.4883, 0.4448, 0.7108], ["H", 0.9072, 0.4117, 0.2822], ["H", 0.882, 0.0234, 0.3314], ["H", 0.1605, 0.0031, 0.3545], ["H", 0.1178, 0.7224, 0.2004], ["H", 0.7326, 0.0864, 0.9222], ["H", 0.6858, 0.802, 0.8553], ["H", 0.0266, 0.4154, 0.8775], ["H", 0.4416, 0.464, 0.9201]]}, "structure_after_r2scan": {"lattice_angstrom": [[11.424, 0.0, 0.0], [-5.712, 9.894, 0.0], [0.0, 0.0, 26.78]], "sites_fractional": [["W", 0.1597, 0.6644, 0.0595], ["Se", 0.8258, 0.3306, 0.9972], ["Se", 0.8261, 0.3307, 0.1222], ["W", 0.3259, 0.9972, 0.0595], ["Se", 0.9923, 0.6637, 0.9973], ["Se", 0.992, 0.6637, 0.1214], ["W", 0.1587, 0.1634, 0.0596], ["Se", 0.8256, 0.8306, 0.9972], ["Se", 0.8261, 0.8306, 0.1221], ["W", 0.326, 0.4976, 0.0597], ["Se", 0.9925, 0.1638, 0.9971], ["Se", 0.9928, 0.1641, 0.1221], ["W", 0.4913, 0.8296, 0.06], ["Se", 0.1592, 0.4971, 0.9971], ["Se", 0.1592, 0.4975, 0.1219], ["W", 0.4928, 0.3307, 0.0597], ["Se", 0.1592, 0.9972, 0.9971], ["Se", 0.1592, 0.9971, 0.122], ["W", 0.6592, 0.664, 0.0598], ["Se", 0.3257, 0.3304, 0.9975], ["Se", 0.3257, 0.3304, 0.1219], ["W", 0.8267, 0.9975, 0.0598], ["Se", 0.4926, 0.6646, 0.9975], ["Se", 0.4923, 0.6635, 0.1223], ["W", 0.6592, 0.1647, 0.0599], ["Se", 0.326, 0.8306, 0.997], ["Se", 0.3263, 0.831, 0.1219], ["W", 0.8254, 0.4966, 0.0596], ["Se", 0.4928, 0.1642, 0.9972], ["Se", 0.4922, 0.1639, 0.1221], ["W", 0.9925, 0.831, 0.0595], ["Se", 0.6594, 0.4975, 0.9973], ["Se", 0.6591, 0.4972, 0.1221], ["W", 0.9924, 0.3303, 0.0596], ["Se", 0.6579, 0.9961, 0.9986], ["Se", 0.6592, 0.9972, 0.1221], ["O", 0.6803, 0.1852, 0.6971], ["O", 0.9495, 0.4596, 0.7513], ["O", 0.3765, 0.5113, 0.6692], ["Zr", 0.4502, 0.4072, 0.5893], ["O", 0.9307, 0.8587, 0.6014], ["O", 0.3222, 0.5718, 0.4085], ["O", 0.7994, 0.9585, 0.5522], ["O", 0.0219, 0.8053, 0.5192], ["Zr", 0.6865, 0.5658, 0.4436], ["O", 0.3968, 0.9825, 0.6971], ["O", 0.8342, 0.6003, 0.5886], ["O", 0.2158, 0.6112, 0.726], ["Zr", 0.0378, 0.5717, 0.6854], ["O", 0.8127, 0.3538, 0.392], ["O", 0.523, 0.6504, 0.7445], ["Zr", 0.8837, 0.9893, 0.6354], ["Zr", 0.7854, 0.4383, 0.5444], ["O", 0.5951, 0.4863, 0.6423], ["O", 0.2497, 0.3085, 0.4737], ["O", 0.0254, 0.5743, 0.5438], ["O", 0.9806, 0.2272, 0.791], ["Al", 0.4041, 0.9297, 0.3803], ["Zr", 0.892, 0.8097, 0.3725], ["Zr", 0.773, 0.6698, 0.65], ["O", 0.0802, 0.0035, 0.3623], ["O", 0.4063, 0.7147, 0.5108], ["Zr", 0.2939, 0.0813, 0.6705], ["Zr", 0.235, 0.6317, 0.5626], ["O", 0.2884, 0.7987, 0.4262], ["O", 0.8913, 0.475, 0.293], ["Zr", 0.3982, 0.6835, 0.6926], ["O", 0.4584, 0.1146, 0.6156], ["O", 0.7279, 0.0513, 0.625], ["O", 0.6605, 0.7421, 0.6123], ["Zr", 0.9088, 0.8917, 0.5129], ["O", 0.8394, 0.5462, 0.4791], ["O", 0.5925, 0.328, 0.4352], ["Al", 0.6619, 0.2186, 0.426], ["Zr", 0.5469, 0.063, 0.7536], ["O", 0.795, 0.8435, 0.6917], ["Zr", 0.155, 0.292, 0.6597], ["O", 0.7722, 0.5832, 0.3755], ["O", 0.9754, 0.7482, 0.316], ["O", 0.1812, 0.4685, 0.5168], ["O", 0.1836, 0.7815, 0.2254], ["Zr", 0.4363, 0.9148, 0.4886], ["O", 0.6346, 0.7613, 0.8263], ["O", 0.2072, 0.9602, 0.6052], ["Zr", 0.5988, 0.7665, 0.5466], ["O", 0.9849, 0.4101, 0.8455], ["O", 0.8193, 0.9378, 0.3424], ["O", 0.9204, 0.9395, 0.4384], ["O", 0.3502, 0.2808, 0.6599], ["O", 0.4673, 0.556, 0.5461], ["O", 0.8911, 0.9526, 0.7809], ["Zr", 0.7043, 0.8655, 0.7556], ["O", 0.9934, 0.1856, 0.6], ["Zr", 0.0604, 0.1118, 0.759], ["O", 0.6253, 0.9208, 0.4766], ["Zr", 0.8199, 0.2057, 0.8272], ["Zr", 0.7316, 0.379, 0.7309], ["Zr", 0.8547, 0.2517, 0.6526], ["O", 0.2472, 0.3773, 0.5935], ["Zr", 0.1252, 0.2611, 0.5375], ["O", 0.9268, 0.145, 0.6932], ["O", 0.0549, 0.2469, 0.3998], ["O", 0.0556, 0.4068, 0.6582], ["O", 0.7901, 0.1303, 0.8939], ["O", 0.0962, 0.0838, 0.6694], ["Zr", 0.0591, 0.6837, 0.4756], ["O", 0.6977, 0.2601, 0.7932], ["O", 0.8047, 0.2845, 0.5807], ["Al", 0.2193, 0.6351, 0.396], ["O", 0.4899, 0.4684, 0.4535], ["O", 0.0559, 0.5284, 0.4261], ["O", 0.4283, 0.0647, 0.8073], ["Zr", 0.9203, 0.5415, 0.3624], ["Zr", 0.0472, 0.7591, 0.5928], ["O", 0.2761, 0.5352, 0.8203], ["Zr", 0.4185, 0.2561, 0.473], ["O", 0.2308, 0.0758, 0.7413], ["O", 0.0804, 0.0763, 0.5087], ["Zr", 0.5229, 0.9795, 0.6365], ["O", 0.2399, 0.7892, 0.5266], ["O", 0.718, 0.7187, 0.503], ["O", 0.4448, 0.4039, 0.7886], ["O", 0.5138, 0.8677, 0.3669], ["O", 0.307, 0.941, 0.3329], ["Zr", 0.7575, 0.1165, 0.5388], ["O", 0.1568, 0.6739, 0.6252], ["O", 0.5491, 0.9727, 0.5567], ["Zr", 0.6796, 0.9153, 0.402], ["Zr", 0.3578, 0.1895, 0.7948], ["O", 0.7023, 0.5415, 0.7244], ["O", 0.5088, 0.267, 0.7303], ["Al", 0.3415, 0.0787, 0.5662], ["O", 0.8391, 0.4283, 0.666], ["O", 0.9752, 0.7091, 0.6692], ["O", 0.4836, 0.5176, 0.8899], ["O", 0.1848, 0.3287, 0.7353], ["O", 0.1446, 0.6406, 0.3397], ["O", 0.3279, 0.2235, 0.5527], ["O", 0.1847, 0.1628, 0.8196], ["O", 0.7376, 0.2439, 0.4879], ["O", 0.2889, 0.1335, 0.4245], ["O", 0.686, 0.0231, 0.7886], ["O", 0.4159, 0.7692, 0.6218], ["O", 0.9463, 0.2153, 0.5001], ["Zr", 0.4584, 0.5653, 0.8229], ["O", 0.399, 0.0677, 0.5079], ["Zr", 0.1107, 0.4342, 0.7787], ["O", 0.5058, 0.0548, 0.4242], ["Zr", 0.935, 0.2954, 0.4328], ["O", 0.003, 0.7433, 0.4148], ["Zr", 0.3534, 0.5215, 0.4734], ["Zr", 0.1579, 0.7907, 0.2976], ["O", 0.5545, 0.8882, 0.7093], ["O", 0.7679, 0.1232, 0.4083], ["O", 0.6984, 0.74, 0.4058], ["O", 0.591, 0.3879, 0.5414], ["Zr", 0.1095, 0.1194, 0.4292], ["Zr", 0.4913, 0.4456, 0.7109], ["H", 0.8558, 0.3826, 0.283], ["H", 0.887, 0.0263, 0.3313], ["H", 0.1653, 0.0065, 0.3558], ["H", 0.1153, 0.7206, 0.2024], ["H", 0.7193, 0.0783, 0.9175], ["H", 0.6881, 0.8043, 0.8555], ["H", 0.0287, 0.4276, 0.8776], ["H", 0.453, 0.4645, 0.9197]]}, "definitions": "The barrier for holes is the channel's valence edge less the insulator's, and that for electrons is the insulator's conduction edge less the channel's. By our own rule, the glass's valence edge passes over one filled level for every 20 anions, which in oxides usually puts it 0.2 to 0.7 eV under the highest, and with nitrogen can put it further. Its conduction edge passes over up to as many empty levels that are spread over fewer than ten atoms.", "run_times": ["r²SCAN and HSE06 on the channel in our DFT code, 2 runs (3 to 12 atoms): 24 to 45 s each on 16 vCPUs (AMD EPYC, Intel Xeon).", "melt, quench and vibrations of the glass with PET-MAD, 6 runs (103 atoms): 2,084 to 2,220 s each on 4 vCPUs (AMD EPYC).", "r²SCAN relaxation of the glass in our DFT code, 6 runs (103 atoms): 127 to 911 s each on 16 vCPUs (AMD EPYC, Intel Xeon).", "levels of the glass in our DFT code, once with HSE06 and twice with dielectric-dependent PBE0, 6 runs (103 atoms): 203 to 425 s each on 16 vCPUs (AMD EPYC, Intel Xeon).", "melt and quench of the film with PET-MAD, 16 runs (130 atoms): 946 to 2,653 s each on 4 vCPUs (AMD EPYC, Intel Xeon).", "relaxation of the sheet on the film with PET-MAD and D3, 16 runs (166 atoms): 270 to 628 s each on 4 vCPUs (AMD EPYC, Intel Xeon).", "r²SCAN+rVV10 relaxation of the stack in our DFT code, 16 runs (166 atoms): 73 to 210 s each on 16 vCPUs (AMD EPYC, Intel Xeon)."]}